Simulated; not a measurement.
{"formula": "ZnGa4Al15", "space_group": "P4/mmm", "property": "plasma frequency and Fermi velocity", "method": {"name": "r²SCAN", "program": "The DFT code and BoltzTraP2 26.3.1", "known_error": "In our tests on 28 metals, its plasma frequencies missed the measured ones by 13% in the median and were mostly too high, most of all in the magnets Fe and FeSn, at 1.7 and 2.6 times the measured."}, "notes": ["BoltzTraP2 interpolated the bands from 7854 irreducible k-points. The sums over the Fermi surface are at 300 K, without spin–orbit coupling. The plasma frequency is Drude's, unscreened. All electrons are taken to have one mean free path λ, which isn't calculated. Correlations that make electrons heavier are left out."], "structure": {"cell": {"a": 4.001, "c": 20.024}, "sites": [["Zn", "1a", 0, 0, 0], ["Ga", "2g", 0, 0, 0.1992], ["Ga", "2g", 0, 0, 0.3996], ["Al", "1c", 0.5, 0.5, 0], ["Al", "2e", 0, 0.5, 0.5], ["Al", "2h", 0.5, 0.5, 0.1986], ["Al", "2h", 0.5, 0.5, 0.3994], ["Al", "4i", 0, 0.5, 0.098], ["Al", "4i", 0, 0.5, 0.2991]], "relaxed_in": "r²SCAN", "starting_structure": "a calculated one from the Alexandria database"}, "values": {"plasma_frequency_eV": 10.61, "rms_fermi_velocity_1e5_m_per_s": 13.8, "resistivity_times_mean_free_path_1e-16_ohm_m2": 6.4, "lowest_plasma_frequency_eV": 10.18, "highest_plasma_frequency_eV": 10.82, "resistivity_times_mean_free_path_along_best_axis_1e-16_ohm_m2": 6.1, "resistivity_times_mean_free_path_along_worst_axis_1e-16_ohm_m2": 7.08}, "ground_state": {"method": "r²SCAN", "program": "dft", "energy_above_hull_meV_per_atom": 51, "magnetic_order": "none"}, "notes_on_the_results": {"notes": ["The plasma frequency is 10.82 eV in the ab plane and 10.18 along c, with a root mean square of 10.61. On their own k-mesh, these sums have 0.36 states per eV and atom at the Fermi level.", "The resistivity times λ is 6.10 × 10⁻¹⁶ Ω m² in the ab plane and 7.08 along c, with a harmonic mean of 6.40."]}, "run_times": {"this_property": ["r²SCAN single point with band energies, 22 runs (20 atoms, 144 k-points): from 10 s (bands at 40 k-points) to 60 s (bands at 1,122 k-points) on 16 vCPUs (AMD EPYC), summing to 11 min.", "BoltzTraP2, band interpolation and Boltzmann transport, 6 runs (20 atoms): from 22 s (15 bands, 40 irreducible k-points) to 2.0 min (16 bands, 2,880 irreducible k-points) on 4 vCPUs (AMD EPYC), summing to 4.8 min.", "BoltzTraP2, band interpolation and Boltzmann transport (20 atoms, 16 bands, 7,854 irreducible k-points): 6.3 min on 32 vCPUs (AMD EPYC).", "Together these used 6.6 vCPU-hours."]}}